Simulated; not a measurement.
{"formula": "WS2", "space_group": "P6_3/mmc", "property": "point defect", "of": {"defect": "interstitial Ni"}, "method": {"name": "DD-RSH-CAM supercell at one k-point, with the atoms relaxed from where r²SCAN+rVV10 left them after a search in PBEsol, and corrected for its size, with r²SCAN+rVV10's changes of energy in a larger supercell of 114 atoms", "program": "VASP 6.6.1, with our DFT code for the band gap and the permittivities, and pydefect 0.10.1 for the correction", "known_error": "Only four levels of V to Ni in semiconductors were checked, which were 0.5 eV from measured ones on average and up to 1.2; those tests had no larger supercell and no relaxation in the hybrid. This method failed a later check on impurities of many sorts, though it would have passed without the cases in Ge. It missed 6 of 24 measured levels, and we allowed at most a fifth. With each missed one put at a band edge, it was off by 19% of the gap on average, and a guess of mid-gap by 28%. That leaves out 82 more, which it hadn't settled or hadn't been run for. Of the 17 in hosts other than Ge it missed 3, and was off by 14%, against that guess's 25%."}, "notes": ["Charges from +4 to 0 were calculated, in a supercell of 54 atoms whose images lie 9.5 Å apart. There, at one mean-value k-point, away from Γ, VASP relaxed 28 defect structures with PBEsol, and then, with r²SCAN+rVV10, the best at each charge that the defect held. A relaxation stops, often at its first step in the second functional, once it is predicted to gain under 4 meV more in the first or 8 meV in the second, and that gain is counted. One that runs out of steps may have up to 50 meV left. The size correction (after Kumagai and Oba) uses a static permittivity of 5.4 to 13.3 by axis.", "Where Ni has a partly filled d or f shell, its levels are less sure, since its starting structures and spins come from semilocal functionals, and a hybrid too can misplace such a shell.", "Only its likeliest places were calculated, so a lower one may have been missed. Only the nearest neighbours are listed, so longer bonds may be left out.", "The remaining notes are on the crystal's structure and ground state.", "The gap in r²SCAN+rVV10 is typically 20 to 30% too narrow, by our tests."], "caution": "Some of these results are doubtful; see the notes after them.", "values": {"host_band_gap_eV": 1.62, "stable_charges": [1, 0], "further_charges_may_be_stable": true, "transition_levels": [{"charges": "+1/0", "above_valence_band_eV": null, "below_conduction_band_eV": null}]}, "structure": {"cell": {"a": 3.17, "c": 12.492}, "sites": [["W", "2c", "1/3", "2/3", 0.25], ["S", "4f", "1/3", "2/3", 0.6249]], "relaxed_in": "r²SCAN+rVV10", "starting_structure": "a measured one from the Crystallography Open Database"}, "ground_state": {"method": "r²SCAN+rVV10", "program": "our DFT code", "energy_above_hull_meV_per_atom": 0, "magnetic_order": "none"}, "notes_on_the_results": {"notes": ["VASP then relaxed the perfect cell and three of the defect's structures in DD-RSH-CAM, on the same lattice but without dispersion forces. The perfect cell's atoms moved by up to 0.02 Å, which gained 0.17 eV, and the defect's structures were given the same moves beforehand. The valence-band top is the perfect cell's highest level, moved by r²SCAN's step from its k-point to the true top. The gap of 1.62 eV is DD-RSH-CAM's by our DFT code on r²SCAN's structure, plus the 0.01 eV by which relaxing widened it at the cell's k-point. These values leave out spin–orbit coupling, which narrows the ground state's gap by 0.05 eV. DD-RSH-CAM's share of exact exchange falls from 100% at short range to 9% at long range, which is the inverse of the crystal's electronic permittivity, and is half way between at 0.3 Å. Where a band edge is made of d levels whose shell isn't full, DD-RSH-CAM's gap can be far too wide: by 1 to 3 eV in the monoxides from MnO to NiO (Liu et al., 2020, J. Phys.: Condens. Matter 32, 015502). In our tests it is 0.7 eV too wide in TiO₂, whose shell is empty, and in LiCoO₂, whose cobalt has no moment, it is 6.5 eV where HSE06 gives 4.2.", "With r²SCAN+rVV10, VASP also relaxed the states that are stable or nearly so in a larger supercell, of 114 atoms whose images lie 13.8 Å apart, and corrected them likewise. That changed their energies by +0.06 eV at +1 and −0.01 eV at 0. DD-RSH-CAM wasn't run in that cell, and its energies at those charges are given the same changes.", "As the Fermi level rises through the gap, the defect's charge goes from +1 to 0. (+1/0) isn't settled: at a charge of 0, a further electron may well be held like the one before it, but this method can't show by how much. It isn't known whether the defect can turn negative.", "Counting from the valence-band top, the study from r²SCAN+rVV10's energies, in HSE06's gap of 1.6 eV, has (+1/0) at 0.10 eV. That puts (+1/0) 1.47 eV below HSE06's conduction-band bottom.", "At a charge of +1, with one unpaired electron and 87% of the atoms' spin on one Ni, it has 4 S at 2.17 to 2.27 Å.", "The defect's own relaxation in DD-RSH-CAM gained 0.16 eV at +2, 0.28 eV at +1 and 0.00 eV at 0.", "These further numbers aren't settled. By DD-RSH-CAM's own states, at +2, +1 and 0, (+1/0) lies 0.07 eV inside the conduction band.", "The functionals r²SCAN+rVV10, HSE06 and DD-RSH-CAM agree that this defect can turn positive (a donor level), and that it is stable at a charge of +1 and 0. A level counts here however deep it is, and needn't dope the crystal. Further charges may be stable in each. The one level that can be compared is (+1/0): r²SCAN+rVV10 and HSE06 put it 6% and 28% of the way up their gaps, and differ by 22% of the gap. Levels that aren't settled in DD-RSH-CAM are left out of this comparison, and the functionals may differ more on those. These results aren't independent: each hybrid starts from r²SCAN+rVV10's structures and spins and tries no other charge, and r²SCAN+rVV10 takes HSE06's band edges.", "Across a series of dopants between the atoms in this crystal, r²SCAN+rVV10, HSE06 and DD-RSH-CAM only partly agree on the trend of the levels that all three give as values. Among 6 dopants, 10 pairs of those levels have the same charges and lie at least 5% of the gap apart in some functional, and all three put 7 of these pairs in the same order. That leaves out any level that one of them doesn't settle, on which they may agree less. On whether a dopant can turn positive, negative, both or neither anywhere in the gap, they agree for 10 of the 11 whose stable charges all three give."]}, "run_times": {"this_property": ["Our DFT code, r²SCAN DFPT permittivity and Born charges with their ground state (6 atoms, 243 k-points, further k-points of its own for the field's response): 30 s on 4 vCPUs (AMD EPYC).", "Our DFT code, RPA@r²SCAN dielectric matrix at one q-point with its ground state (6 atoms, 9 k-points, 976 empty bands, 150 eV screening cutoff): 7 s on 16 vCPUs (AMD EPYC).", "Our DFT code, DD-RSH-CAM single point (6 atoms, 243 k-points): 22 s on 16 vCPUs (AMD EPYC).", "Our DFT code, DD-RSH-CAM's screened stand-in single point with band energies (6 atoms, 243 k-points, bands at 4 k-points): 52 s on 16 vCPUs (AMD EPYC).", "Our DFT code, r²SCAN single point, 2 runs (6 atoms): 5 s (98 k-points) and 5 s (432 k-points) on 4 vCPUs (AMD EPYC).", "Our DFT code, r²SCAN single point with band energies, 4 runs (6 atoms): from 4 s (98 k-points, bands at 7 k-points) to 5 s (98 k-points, bands at 21 k-points) on 4 vCPUs (AMD EPYC), summing to 18 s.", "Our DFT code, HSE06 single point with band energies (6 atoms, 243 k-points, bands at 4 k-points): 33 s on 16 vCPUs (AMD EPYC).", "Our DFT code, r²SCAN DFPT Γ-point phonons, permittivity and Born charges with their ground state (6 atoms, 243 k-points, further k-points of its own for the field's response): 18 s on 16 vCPUs (AMD EPYC).", "pydefect, finite-size charge corrections, 31 runs: 1 to 4 s each on 4 vCPUs (AMD EPYC), summing to 71 s.", "Its runs, timed or not, include those on the perfect crystal, and the semilocal search for the defect's structures."]}}